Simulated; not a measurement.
{"subject": "Diffusion of one Co adatom on one layer of pseudomorphic Rh on Cu(111)", "series": ["Adatoms on one layer of pseudomorphic Rh on Cu(111), in which the adatom changes", "Co adatoms on Cu(111), with a pseudomorphic cap beneath them, in which the cap changes"], "substrate": "The cell has Cu₄₈Rh₁₆ and one adatom, in 10.08 × 10.08 Å at 60°, and is 21.7 Å high. It was cut from the fcc crystal (a = 3.564 Å in PBEsol), with close-packed rows along x, and its lowest 32 atoms are held. The added element's arrangement is a chosen model, begun on the sites that continue the metal's own stacking, and wasn't compared with others, such as mixed, clustered or misfitted ones. The clean slab was relaxed in each semilocal method, also from one random shake, which found nothing lower by over 0.02 eV. No other reconstruction was tried, whatever the real face does.", "method": {"PBEsol": "Plane-wave PAW in the DFT code, with a cutoff of 420 eV (the middle of a smooth one), 3 × 3 k-points centred on Γ, Gaussian smearing of 0.15 eV extrapolated to zero, and a dipole correction. Spin is collinear, with a free moment. Each site and saddle is converged to 0.03 eV/Å on DFT's own forces, and each saddle's DFT curvature along its path is negative or nearly zero, unless a doubt says otherwise. Forces had an SCF tolerance of 1e-6 eV an atom, which is looser than the default. Each energy had the default, and the program's search for lower electronic states. In a magnetic slab that search keeps the order of the slab's moments.", "r²SCAN+rVV10": "Converged in the same way at its own lattice constant (-0.1%), with a cutoff of 510 eV. Its points began at PBEsol's, and it had no search of its own for other sites or paths.", "RPBE": "Converged in the same way at its own lattice constant (+3.1%), with a cutoff of 420 eV. Its points began at PBEsol's, and it had no search of its own for other sites or paths.", "search": "The learned potential PET-OMat-S v1.0.0, corrected to this case's 34 PBEsol points, proposed the structures. From 6 unlike places it found 2 sites and traced 2 paths between sites, and 6 exchanges with one surface atom, of which DFT followed the lowest if it came within about 0.6 eV of the hops. Every energy here is DFT's, but which sites a saddle joins, and the stability of each point in other directions, rest on that corrected potential. An exchange that DFT didn't follow can still end far below the adatom's lowest site.", "left_out": "The energies have no zero-point or thermal part, and no spin–orbit coupling. The cell is neutral, and the surface has no defects but those named."}, "known_errors": ["No measurement on a strained, capped, alloyed or partly covered metal was compared. Against 87 measured barriers on flat faces, mostly of metals, r²SCAN+rVV10's median error is 26% (0.08 eV), more often too high than too low, which misses our mark of 20%. Between cases that share an adatom or a substrate and differ by over 0.1 eV, it has the right order in 169 of 186 pairs, with a mean error of 47% of the mean difference. The measurements have errors too, and those of different laboratories sometimes differ severalfold. On the 67 that all three have, the median errors are 25% in r²SCAN+rVV10, 26% in PBEsol and 19% in RPBE.", "Against 26 measured adsorption energies of metal atoms, nearly all on metals, r²SCAN+rVV10's median error is 26% (0.53 eV; always guessing the measured median gives 15%), and it binds too strongly in 21. That misses our mark of 10%.", "A harder search from other starts, begun on another potential, was made for 24 random cases of this sort. It changed none of 31 barriers by over 0.03 eV, and 2 more had a value in only one of the searches. Rearranged structures are only met by chance, and it met one over 0.1 eV below the usual search's lowest in 1 of those cases. In one its lowest site was 1.6 eV (20%) higher.", "In 15 random cases on flat metals, two more layers with a finer k-mesh and more vacuum changed barriers by a mean of 0.01 eV (2% of their mean size) and at most 0.03 eV, and adsorption energies by a mean of 0.04 eV (1% or less of their mean size) and at most 0.14 eV. In 1 case the larger cell gave no barrier. In one more the two cells' lowest sites were unlike structures, 2.8 eV apart.", "In 11 random cases on flat metals, a wider cell changed barriers by a mean of 0.01 eV (3% of their mean size) and at most 0.07 eV, and adsorption energies by a mean of 0.04 eV (1% of their mean size) and at most 0.11 eV. In one more the two cells' lowest sites were unlike structures, 1.1 eV apart."], "meanings": "An adsorption energy is from the clean slab and the free atom, and is negative where the atom binds. A barrier for hopping is the highest saddle on the lowest route that was found from the adatom's lowest site to a copy of it, less that site's energy. A structure counts as rearranged, and not as a site, if an atom of the slab has left its place, or if the adatom lies over 2 Å below where it would touch the slab from above (by covalent radii).", "doubts": ["Some of these results are doubtful; see the notes after them."], "energies_eV": {"barrier for hopping, in the easiest direction": {"PBEsol": 0.173, "r²SCAN+rVV10": 0.075, "RPBE": 0.196}, "adsorption energy": {"PBEsol": -4.216, "r²SCAN+rVV10": -3.574, "RPBE": -3.133}}, "agreement_between_methods": ["The barrier for hopping spans 0.121 eV among these 3 methods, or 82% of their mean size.", "The adsorption energy spans 1.083 eV among these 3 methods, or 30% of their mean size.", "They agree on the sign of each energy that more than one of them gives."], "rates_per_second": {"about": "At 25, 100, 250 and 400 °C, for crossing one copy of that saddle from the site that its barrier counts from, by transition-state theory with no tunnelling or recrossing. Every method takes PBEsol's prefactors, which treat the adatom alone, on a held slab, as a quantum harmonic oscillator. The prefactors haven't been checked against measurements, and an error of 0.1 eV in a barrier changes a rate 49-fold at 25 °C and 5.6-fold at 400 °C.", "hopping, in the easiest direction": {"prefactor": "3.7e12, 3.7e12, 3.7e12, 3.7e12 (from vibrations of 3.9, 3.9 and 7.5 THz at the site, and 4.1 and 7.4 THz across the saddle)", "note": "The barrier is under 3 kT from 25 °C in r²SCAN+rVV10, and from 400 °C in PBEsol. The motion is then no longer by separate hops, and the rate is only a scale.", "PBEsol": "4.4e9, 1.7e10, 8.0e10, 1.9e11", "r²SCAN+rVV10": "2.0e11, 3.6e11, 7.0e11, 1.0e12", "RPBE": "1.8e9, 8.4e9, 4.8e10, 1.3e11", "fastest_over_slowest": "1.1e2, 43, 15, 8.1"}}, "routes_in_PBEsol": {"barrier for hopping, in the easiest direction": "Routes of this height span the whole plane. On the corrected potential one of them has 2 moves, of 1.5 and 1.5 Å, and advances by (-2.5, 0.0) Å."}, "sites_and_saddles_in_PBEsol": {"lowest site": {"place": "an hcp hollow (above an atom of the second layer)", "nearest_neighbours_A": "3 Rh at 2.32", "height_over_the_clean_slab's_outermost_atom_A": 1.88, "most_displaced_atom_of_the_slab": "Rh, by 0.14 Å", "adatom's_Bader_charge_e": 0.37, "adatom's_Hirshfeld_moment_muB": 2.07, "cell's_moment_muB": 2.79, "change_in_the_work_function_eV": -0.73, "atoms_around_the_adatom_A": "Co 0.00 0.00 0.00; Rh 0.00 -1.51 -1.76; Rh 1.31 0.76 -1.76; Rh -1.31 0.76 -1.76; Rh 0.00 2.91 -1.93; Rh -2.52 -1.45 -1.93; Rh 2.52 -1.45 -1.93; Cu 0.00 0.00 -3.95"}, "saddle of the hop": {"energy_over_the_lowest_site_eV": 0.173, "place": "a bridge", "nearest_neighbours_A": "2 Rh at 2.31, 1 Rh at 2.50", "height_over_the_clean_slab's_outermost_atom_A": 1.82, "most_displaced_atom_of_the_slab": "Rh, by 0.38 Å", "adatom's_Bader_charge_e": 0.37, "adatom's_Hirshfeld_moment_muB": 2.1, "cell's_moment_muB": 3.19, "change_in_the_work_function_eV": -0.63, "adatom's_rough_share_of_the_motion_along_the_path": 0.69, "atoms_around_the_adatom_A": "Co 0.00 0.00 0.00; Rh -0.54 1.21 -1.89; Rh 0.78 -1.07 -1.89; Rh -1.76 -1.02 -1.44; Rh 1.99 1.15 -1.56; Rh -3.04 1.16 -1.82; Rh -0.52 -3.21 -1.82; Rh 0.74 3.35 -1.83; Rh 3.27 -1.03 -1.83; Cu 0.77 0.44 -3.97"}, "other site 1": {"energy_over_the_lowest_site_eV": 0.076, "place": "an fcc hollow (above no atom of the second layer)", "nearest_neighbours_A": "3 Rh at 2.33", "height_over_the_clean_slab's_outermost_atom_A": 1.88, "most_displaced_atom_of_the_slab": "Rh, by 0.12 Å", "adatom's_Bader_charge_e": 0.38, "adatom's_Hirshfeld_moment_muB": 2.08, "cell's_moment_muB": 2.73, "change_in_the_work_function_eV": -0.75, "atoms_around_the_adatom_A": "Co 0.00 0.00 0.00; Rh 1.30 -0.75 -1.78; Rh -1.30 -0.75 -1.78; Rh 0.00 1.50 -1.78; Rh 2.52 1.46 -1.89; Rh 0.00 -2.92 -1.89; Rh -2.53 1.46 -1.89"}}, "clean_surface": {"work_function_eV": {"PBEsol": 5.51, "r²SCAN+rVV10": 5.47, "RPBE": 5.22}, "top_layer's_d_band_centre_from_the_Fermi_level_eV": {"PBEsol": {"Rh": -1.93}}, "largest_Hirshfeld_moment_of_an_atom_muB": {"PBEsol": 0.0, "r²SCAN+rVV10": 0.46, "RPBE": 0.0}}, "free_atom": {"moment_muB": {"PBEsol": 3.0, "r²SCAN+rVV10": 3.0, "RPBE": 3.0}}, "notes_on_the_results": {"doubts": ["The clean slab is magnetic in r²SCAN+rVV10 (up to 0.46 μB on an atom), but not in PBEsol and RPBE. That magnetism may be an error of the functional, which its values then carry."]}, "run_times": ["r²SCAN+rVV10 relaxation of a bulk metal in the DFT code (1 atoms): 8 s on 8 vCPUs (AMD EPYC).", "r²SCAN+rVV10 relaxation of a clean slab (64 atoms): 806 s on 16 vCPUs (AMD EPYC).", "PBEsol relaxation of a bulk metal in the DFT code (1 atoms): 7 s on 8 vCPUs (AMD EPYC).", "PBEsol relaxation of a clean slab, 2 runs (64 atoms): 29 to 191 s each on 16 vCPUs (AMD EPYC).", "search for sites and paths on the learned potential PET-OMat-S v1.0.0 (65 atoms): 665 s on 8 vCPUs (AMD EPYC).", "PBEsol single points that steer the search in the DFT code, 14 runs (65 atoms): 128 to 366 s each on 16 vCPUs (AMD EPYC, AMD EPYC 9755, Intel Xeon).", "search for sites and paths on the learned potential PET-OMat-S v1.0.0, corrected to the DFT points so far (65 atoms): 279 s on 16 vCPUs (AMD EPYC).", "search for sites and paths on the learned potential PET-OMat-S v1.0.0, corrected to the DFT points so far, 3 runs (65 atoms): 75 to 215 s each on 8 vCPUs (AMD EPYC, Intel Xeon).", "PBEsol points that settle a minimum, and its search for lower states, in the DFT code, 2 runs (65 atoms): 308 to 609 s each on 16 vCPUs (AMD EPYC, Intel Xeon).", "PBEsol points that settle a saddle, and its search for lower states, in the DFT code (65 atoms): 326 s on 16 vCPUs (AMD EPYC).", "PBEsol single point of a clean slab, with the search for lower states, in the DFT code (64 atoms): 208 s on 16 vCPUs (AMD EPYC).", "PBEsol states of a free atom in the DFT code (1 atoms): 26 s on 8 vCPUs (AMD EPYC).", "PBEsol single points for the adatom's vibrations in the DFT code, 2 runs (65 atoms): 288 to 405 s each on 16 vCPUs (AMD EPYC).", "r²SCAN+rVV10 single point of a clean slab, with the search for lower states, in the DFT code (64 atoms): 667 s on 16 vCPUs (Intel Xeon).", "r²SCAN+rVV10 states of a free atom in the DFT code (1 atoms): 152 s on 8 vCPUs (AMD EPYC).", "r²SCAN+rVV10 points that settle a minimum, and its search for lower states, in the DFT code, 2 runs (65 atoms): 9,604 to 11,300 s each on 16 vCPUs (Intel Xeon).", "r²SCAN+rVV10 points that settle a saddle, and its search for lower states, in the DFT code (65 atoms): 4,165 s on 16 vCPUs (AMD EPYC).", "RPBE relaxation of a bulk metal in the DFT code (1 atoms): 6 s on 8 vCPUs (AMD EPYC).", "RPBE relaxation of a clean slab, 2 runs (64 atoms): 44 to 376 s each on 16 vCPUs (AMD EPYC).", "RPBE single point of a clean slab, with the search for lower states, in the DFT code (64 atoms): 504 s on 16 vCPUs (AMD EPYC).", "RPBE states of a free atom in the DFT code (1 atoms): 30 s on 8 vCPUs (AMD EPYC).", "RPBE points that settle a minimum, and its search for lower states, in the DFT code, 2 runs (65 atoms): 369 to 826 s each on 16 vCPUs (AMD EPYC).", "RPBE points that settle a saddle, and its search for lower states, in the DFT code (65 atoms): 1,248 s on 16 vCPUs (Intel Xeon)."]}